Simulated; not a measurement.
{"property": "adsorption energy", "adsorbate": "H", "adsorbate_name": "hydrogen atom", "adsorbate_formula": "H", "surface": "bare amorphous HfO₂", "series": ["Adsorption of single atoms on bare amorphous HfO₂, changing the element", "Adsorption of H on bare HfO₂, changing its form and face", "Adsorption of H on amorphous HfO₂, changing how the surface is ended"], "definition": "The energy of the slab with one adsorbate, less those of the relaxed clean slab and the free adsorbate, so that a negative one means binding. It has no zero-point, thermal or spin–orbit term.", "method": "Plane-wave PAW DFT, with a dipole correction and Gaussian smearing of 0.01 eV, extrapolated to none. r²SCAN+rVV10 relaxed the slabs at a cutoff of 570 eV with the Γ point. rev-vdW-DF2, RPBE-D3, HSE06-D3 and ωB97M-V are self-consistent single points on those structures, at 510 eV (570 for ωB97M-V). D3 is the dftd3 library's, with zero damping for RPBE and Becke–Johnson damping for HSE06. The free adsorbate is in a box, at Γ. The DFT code's cutoffs are the middle of a smooth edge, and its single points have its search for lower electronic states. Its runs with the adsorbate are spin-polarised, with the total moment held.", "slab": "The slab was cut from a glass that the learned potential PET-MAD-S 1.6 quenched from the melt, and that r²SCAN+rVV10 relaxed to zero stress. Its lower part is held, and carries three split water molecules. That potential placed the water, and annealed the slab, and r²SCAN+rVV10 then chose among several forms. Its cell has 59 O, 28 Hf and 6 H, and one adsorbate on one side, which is 0.84 per nm².", "search": "The learned potential PET-MAD with D3 proposed poses from 64 starts and 8 further moves. DFT took a few steps in 9 trials, and went on to relax 1. The search didn't look for reactions with the surface or for sites beneath it, which may lie lower. Starts were put in contact, so a barrier may lie between the gas and a structure here.", "known_errors": "Against 25 measured energies of small molecules on bare MgO, TiO₂ and ZnO, r²SCAN+rVV10 passed our check. It missed them by 0.12 eV on average (20% of their mean), always binding too strongly, and changes between like cases by 0.08 eV (23%). The other methods' errors in the energies were 9% in rev-vdW-DF2, 17% in RPBE-D3, 24% in HSE06-D3 and 19% in ωB97M-V. None of those adsorbates was a radical or a reactive fragment, so this case counts as unchecked. In 76 adsorptions of molecules on silicon and, less often, its oxide and nitride, mostly weak ones, the mean differences from our values corrected to CCSD(T) were 8% (0.05 eV) for r²SCAN+rVV10, 10% for rev-vdW-DF2, 12% for ωB97M-V, 15% for RPBE-D3 and 17% for HSE06-D3. In 70 random cases, two searches that were at least as thorough as this one differed by over 0.05 eV in five (by up to 1.2 eV, or about 50%), and in a sixth only one of them found a minimum with the molecule whole. So a lower structure is missed in a few per cent or more. In 25 cases, 1.3 to 2 times the area moved the energy by 0.02 eV on average (1%), and 0.19 at most. In 27 cases on nine crystalline faces, a slab half as thick again moved it by 0.01 eV on average (1%) and 0.08 at most, but on rutile TiO₂(110) the thickness moved it by up to 0.3 eV (12%). ", "notes": ["This is one patch of 1.2 nm² of one glass, whose sites differ from each other and from other patches'."], "adsorption_energy_eV": {"r²SCAN+rVV10": -1.89, "rev-vdW-DF2": -1.82, "RPBE-D3": -1.5, "HSE06-D3": -1.89, "ωB97M-V": -1.87}, "agreement": "The 5 functionals agree on the sign. They span 0.39 eV, or 21% of r²SCAN+rVV10's value.", "the_same_from_half_of_H2_eV": {"r²SCAN+rVV10": 0.44, "rev-vdW-DF2": 0.61, "RPBE-D3": 0.79, "HSE06-D3": 0.37, "ωB97M-V": 0.49}, "in_r²SCAN+rVV10": {"geometry": {"about": "A bond here is a distance within 0.4 Å of the sum of two covalent radii, or 0.3 Å with H.", "binding": "It is bonded to 1 O of the surface.", "bonds_to_the_surface": {"adsorbate H to surface O (which had bonds to 2 Hf)": {"ang": [0.96], "bond_index_ICOBI": [0.8]}}, "height_of_its_lowest_H_over_the_outermost_O_ang": 0.35, "largest_move_in_the_slab_but_for_H_ang": {"O": 0.25}, "shortest_distance_to_its_periodic_images_ang": 10.82}, "parts_of_the_energy_eV": {"straining_the_slab": 1.72, "joining_the_two_in_those_shapes": -3.61}, "rVV10's_term_within_the_whole_eV": -0.08, "bader_charges_e": {"net_on_the_adsorbate's_atoms": 0.6, "at_its_closest_bonds_before_and_after": {"surface O (which had bonds to 2 Hf)": [-1.26, -1.31]}}, "shift_of_the_vacuum_level_on_adsorption_eV": -0.31, "moments_muB": {"free_adsorbate": 1.0, "clean_slab": 0.0, "slab_with_the_adsorbate": 1.0, "of_which_on_the_adsorbate_by_hirshfeld": 0.0, "largest_on_an_atom_of_the_slab": {"Hf": 0.7}}, "vibrations": {"about": "Harmonic and unscaled. The slab is fixed. Modes against the surface are rough, and those under 100 cm⁻¹ aren't listed.", "adsorbed_per_cm": [3739, 747, 373], "change_of_zero_point_energy_on_adsorption_eV": 0.3}, "structure": {"about": "In Å, from the slab's nearest atom, with z along the outward normal.", "cell_ang": [[11.045, 0.0, 0.0], [-0.301, 10.819, 0.0], [0.0, 0.0, 28.0]], "adsorbate": ["H -0.51 -0.14 0.80"], "nearest_atoms_of_the_slab": ["O 0.00 0.00 0.00", "Hf -0.84 -0.56 -1.94", "Hf 1.61 1.38 -0.49", "O -2.07 -2.02 -0.92", "O -1.89 1.43 -1.58", "O 1.02 0.41 -2.16", "O 1.16 3.07 0.45", "O 3.24 0.37 -0.02", "O 0.04 -2.44 -2.43", "O -2.66 -0.71 -2.99"]}}, "orbital_levels_from_the_vacuum_eV": {"about": "A thin slab's edges differ from a thick crystal's, and may be those of either face. An empty level within 1.2 eV of the vacuum is left out.", "r²SCAN+rVV10": {"clean_slab_over_the_whole_zone": {"highest_filled": -7.07, "lowest_empty": -2.8}, "free_adsorbate": {"highest_filled": -7.98}, "with_the_adsorbate_on_the_mesh": {"highest_filled": -3.47, "lowest_empty": -2.39, "shares_of_those_on_the_adsorbate": [0.01, 0.0]}}, "HSE06": {"clean_slab_over_the_whole_zone": {"highest_filled": -7.76, "lowest_empty": -2.43}, "free_adsorbate": {"highest_filled": -8.71}, "with_the_adsorbate_on_the_mesh": {"highest_filled": -3.58, "lowest_empty": -2.0, "shares_of_those_on_the_adsorbate": [0.01, 0.01]}}}, "runs_below": "They are those on the slab with its adsorbate, and any that ran out of memory. The references' had like inputs, and are left out with their warnings. The first steps were stopped after six on purpose, which the DFT code can call a failure.", "run_times": ["search for poses with the learned potential PET-MAD-S 1.6.0 and D3 (94 atoms): 400 s on 16 vCPUs (Intel Xeon).", "r²SCAN+rVV10 first steps from several poses in the DFT code, 3 runs (94 atoms): 195 to 925 s each on 8 vCPUs (AMD EPYC).", "r²SCAN+rVV10 relaxation (94 atoms): 189 s on 8 vCPUs (AMD EPYC).", "r²SCAN+rVV10 forces at displaced structures, for vibrations, in the DFT code (94 atoms): 641 s on 8 vCPUs (AMD EPYC).", "r²SCAN+rVV10 single point (94 atoms): 567 s on 8 vCPUs (AMD EPYC).", "rev-vdW-DF2 and RPBE single points (94 atoms): 193 s on 8 vCPUs (AMD EPYC).", "HSE06 single point (94 atoms): 23 s on one H200.", "ωB97M-V single point (94 atoms): 64 s on one H200."]}